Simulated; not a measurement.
{"material": "amorphous Ni₅₅Zr₃₂Nb₁₃", "family": "amorphous metals", "design": {"base": "Ni", "second": "Nb", "second_percent": 13, "third": "Zr", "third_percent": 32, "fourth": null, "fourth_percent": 0}, "nominal_atomic_percent": {"Nb": 13.0, "Ni": 55.0, "Zr": 32.0}, "method": "One cell of this glass, which learned potentials quenched from the melt and DFT then relaxed. One cell's values scatter about the glass's. So fast a quench leaves more disorder than a real glass has, and the composition may really crystallise or unmix. VASP then calculated the cells in r²SCAN at one k-point, without spin. A cell counts as relaxed if no force is over 0.15 eV/Å. For the moduli, our DFT code relaxed the atoms of this cell further, to a tolerance of 0.01 eV/Å, in r²SCAN at one k-point, at VASP's volume and with spin treated as in VASP. No atom moved by more than 0.03 Å. Our DFT code then relaxed the atoms again under each of six strains, at ±1%. A cell gives no moduli if an atom then moves by over 0.15 Å. One k-point is coarse for a metal, so a finer mesh could move the moduli either way. The moduli are Voigt's averages, an upper bound. Neighbours are counted within the mean of their solid-angle shells, and their means are over the atoms. The mean bond length averages each kind of bond's median. The formation energy is from the elements' crystals and molecules, whose runs had their own cutoff and k-meshes, with no correction.", "check_against_measurements": {"summary": "Against measurements on amorphous metals, this method's mean error, and its root-mean-square error in a change, were: density 3% high and 9% (31 cases); Young's modulus 9% low and 17% (58 cases, and 2 with no value). Over amorphous materials of all sorts, they were 1% high and 2% for 50 bond lengths, and 1% high and 13% for 53 coordination numbers. No formation energy or thermal conductivity was compared. Magnetisations were compared almost only for alloys rich in Fe, Co and Ni. The spins start parallel, so a dilute alloy can keep a moment here and really be no ferromagnet, as Co₄₅Y₅₅ did, with 0.12 T. Moduli for which DFT relaxed the atoms under strain, as here, weren't compared with measurements. In those that were, a learned potential proposed how the atoms shift, which relaxes them less fully, and so gives stiffer values. So this record's method is probably further below measured moduli, on average, than that comparison shows.", "properties": {"density": {"bar": "missed, with an error in a change of 9%, against a bar of 5.5% and 80% for predicting no change", "least_change_taken_as_resolved": "10%"}, "Young's modulus": {"bar": "unchecked", "least_change_taken_as_resolved": "22%"}}}, "atoms_in_the_cell": {"Nb": 14, "Ni": 56, "Zr": 32}, "density_g_per_cm3": 8.02, "youngs_modulus_gpa": 88.855, "mean_coordination": 11.941, "mean_bond_length_angstrom": 2.781, "formation_energy_ev_per_atom": -0.261, "bulk_modulus_gpa": 158.836, "shear_modulus_gpa": 31.581, "failures": [], "structure_from_the_learned_potential": {"cubic_cell_side_angstrom": 11.624, "positions_angstrom": {"Nb": [[3.421, 0.595, 7.554], [1.282, 10.481, 8.184], [7.919, 11.108, 11.217], [3.094, 10.559, 10.192], [3.218, 3.997, 6.049], [9.299, 3.532, 0.548], [7.999, 7.914, 5.441], [10.15, 5.978, 6.64], [11.182, 8.57, 1.728], [6.395, 7.97, 2.728], [8.208, 5.549, 3.905], [7.979, 6.024, 0.974], [10.99, 8.751, 6.359], [3.407, 3.825, 10.336]], "Ni": [[2.048, 3.42, 8.272], [7.342, 8.265, 0.171], [10.222, 10.522, 0.47], [11.335, 2.512, 1.704], [3.384, 5.771, 3.58], [0.687, 8.744, 3.916], [6.713, 3.604, 8.482], [7.952, 9.952, 1.828], [9.408, 1.194, 7.301], [8.724, 0.909, 4.905], [2.202, 8.286, 9.198], [1.617, 1.084, 2.613], [5.918, 3.755, 6.228], [7.704, 11.429, 8.829], [0.685, 9.543, 10.858], [4.491, 3.62, 3.86], [2.104, 1.892, 5.15], [10.705, 3.815, 7.958], [11.596, 11.06, 2.539], [10.839, 6.054, 9.15], [7.277, 3.846, 1.88], [6.135, 0.37, 1.65], [4.547, 1.838, 5.578], [7.41, 1.898, 0.31], [5.58, 5.519, 2.396], [0.73, 3.863, 6.105], [10.946, 11.308, 6.201], [4.038, 7.548, 1.925], [6.2, 10.193, 6.906], [1.587, 6.936, 2.303], [9.974, 1.308, 11.309], [4.651, 8.205, 9.605], [3.197, 5.352, 1.09], [9.187, 7.784, 8.046], [5.59, 8.805, 5.049], [0.907, 4.647, 0.774], [2.227, 2.699, 0.586], [6.711, 4.062, 10.97], [5.35, 10.747, 9.14], [3.494, 0.642, 0.494], [4.637, 9.905, 2.95], [11.492, 8.323, 8.763], [10.616, 4.576, 4.679], [2.427, 1.507, 9.792], [1.653, 8.239, 6.594], [9.23, 3.209, 3.247], [5.969, 7.661, 7.119], [3.154, 8.263, 11.452], [7.543, 5.765, 6.952], [3.479, 6.557, 6.277], [10.314, 5.649, 11.449], [8.899, 7.775, 2.43], [4.407, 2.853, 8.082], [10.281, 7.259, 4.335], [4.313, 10.957, 5.364], [3.211, 6.243, 10.068]], "Zr": [[3.982, 0.839, 3.205], [5.325, 6.382, 11.488], [1.066, 6.228, 4.864], [10.773, 5.495, 2.337], [5.6, 5.967, 5.001], [9.73, 8.177, 10.787], [1.01, 6.887, 11.26], [8.369, 5.475, 9.447], [7.074, 8.748, 9.155], [0.469, 1.6, 7.543], [8.677, 3.432, 6.308], [5.375, 1.372, 10.245], [6.749, 10.904, 4.074], [8.628, 2.269, 9.453], [8.593, 10.424, 6.654], [1.597, 10.968, 5.027], [4.896, 3.103, 1.24], [1.506, 5.932, 8.031], [5.276, 9.862, 0.382], [3.873, 9.155, 7.356], [1.934, 3.668, 3.025], [10.322, 10.976, 9.316], [9.058, 0.816, 2.12], [11.173, 1.876, 4.392], [4.996, 5.62, 8.27], [9.799, 9.992, 3.892], [6.446, 1.184, 7.076], [3.241, 8.303, 4.293], [6.751, 2.466, 3.981], [0.124, 3.523, 10.284], [2.279, 9.855, 1.69], [0.744, 0.527, 0.065]]}}, "structure_relaxed_by_dft": {"cubic_cell_side_angstrom": 11.584, "positions_angstrom": {"Nb": [[3.586, 0.333, 7.605], [1.284, 10.509, 8.094], [7.787, 11.167, 11.276], [2.984, 10.422, 10.182], [3.121, 4.048, 6.024], [9.492, 3.507, 1.002], [8.004, 7.912, 5.461], [10.148, 5.79, 6.239], [0.009, 8.813, 1.518], [6.606, 7.84, 2.766], [8.322, 5.576, 3.602], [7.922, 5.853, 0.825], [10.984, 8.479, 6.321], [3.589, 3.785, 10.346]], "Ni": [[2.008, 3.892, 8.412], [7.333, 8.226, 0.198], [9.976, 10.454, 0.648], [11.324, 2.208, 1.903], [3.392, 5.719, 3.462], [0.754, 8.86, 3.872], [6.358, 3.5, 8.697], [7.635, 10.001, 1.942], [9.668, 1.35, 7.55], [8.745, 0.907, 5.124], [2.032, 8.256, 9.153], [1.781, 1.058, 2.608], [5.783, 3.67, 6.37], [7.817, 11.477, 8.899], [0.581, 9.506, 10.784], [4.339, 3.527, 3.932], [2.146, 2.071, 4.948], [10.692, 3.803, 8.013], [11.52, 11.195, 2.619], [10.611, 6.095, 8.84], [7.225, 3.755, 1.999], [6.059, 0.381, 1.705], [4.472, 1.725, 5.67], [7.409, 1.968, 0.443], [5.543, 5.418, 2.367], [0.599, 4.012, 5.989], [11.038, 11.372, 6.232], [4.208, 7.53, 1.904], [6.327, 10.079, 6.973], [1.758, 7.102, 2.11], [9.864, 1.295, 11.489], [4.553, 8.139, 9.684], [2.983, 5.309, 0.922], [8.967, 7.591, 7.826], [5.62, 8.626, 5.177], [0.537, 4.326, 0.689], [2.229, 2.671, 0.523], [6.472, 4.029, 11.05], [5.318, 10.692, 9.18], [3.501, 0.623, 0.544], [4.997, 9.842, 2.898], [11.193, 8.476, 8.769], [10.772, 4.589, 4.071], [2.392, 1.539, 9.688], [1.799, 8.481, 6.263], [9.082, 3.039, 3.563], [6.222, 7.519, 7.317], [2.929, 8.101, 11.5], [7.566, 5.614, 6.675], [3.451, 6.604, 6.044], [10.046, 5.197, 10.897], [9.087, 8.053, 1.939], [4.086, 2.704, 8.056], [10.21, 7.318, 4.08], [4.336, 10.74, 5.413], [3.073, 6.153, 9.927]], "Zr": [[4.081, 0.778, 3.319], [5.223, 6.38, 11.448], [1.087, 6.35, 4.617], [10.797, 6.02, 1.904], [5.654, 5.847, 4.915], [9.677, 8.115, 10.763], [0.845, 6.575, 10.96], [7.933, 5.654, 9.31], [7.075, 8.878, 9.248], [0.869, 1.774, 7.385], [8.679, 3.352, 6.356], [5.324, 1.283, 10.352], [6.803, 10.853, 4.405], [8.507, 2.457, 9.644], [8.836, 10.41, 6.84], [1.676, 10.995, 5.01], [4.821, 3.028, 1.344], [1.309, 6.218, 7.734], [5.255, 9.759, 0.322], [3.96, 8.923, 7.419], [1.823, 3.729, 2.93], [10.383, 11.22, 9.511], [8.834, 0.786, 2.353], [11.191, 1.83, 4.472], [4.806, 5.573, 8.112], [9.759, 9.882, 3.903], [6.464, 1.165, 7.195], [3.371, 8.322, 4.153], [6.657, 2.493, 4.136], [0.126, 3.105, 10.208], [2.552, 9.981, 1.742], [0.774, 0.421, 0.218]]}}, "run_times": ["tight r²SCAN relaxation in our DFT code, 6 runs (96 to 102 atoms): 32 to 66 s each on 16 vCPUs (AMD EPYC, Intel Xeon).", "r²SCAN relaxations in our DFT code at a strain of each sign, 32 runs (96 to 102 atoms): 63 to 297 s each on 16 vCPUs (AMD EPYC, Intel Xeon)."]}